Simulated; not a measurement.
{"formula": "Rb2AgVS4", "space_group": "Fddd", "property": "Seebeck coefficient against doping and temperature", "of": {"carriers": "electrons"}, "method": {"name": "Boltzmann equation at a constant relaxation time, on r²SCAN's bands with spin–orbit coupling and without rVV10", "program": "The DFT code and BoltzTraP2 26.3.1", "known_error": "In our only tests with gaps over 1 eV in r²SCAN, on three oxides and TiCoSb, whose gaps reach 2.2 eV, it fell short of all 14 measured coefficients, typically by a third. Our checks add no k-points between the lines that a note describes, so a value can occasionally be off by several times what they show, above all where many bands cross near an edge, as in a supercell."}, "notes": ["Each mass is that of one parabolic band with as many electrons and the same conductivity or Seebeck coefficient.", "The values without an axis are for grains of all orientations side by side.", "While one sign of carrier conducts, the coefficient depends on how the relaxation time changes with energy, and not on its length. The second set of values has scattering in proportion to the density of states, which in doped crystals missed measurements by more, nearly always falling short, and sometimes had the wrong sign.", "Doping only moves the Fermi level in the static crystal's bands, which is crude at 10²¹ per cm³. Phonon drag and polarons are left out, and whether the crystal can be so doped or so heated isn't calculated.", "The remaining notes are on the crystal's structure and ground state.", "r²SCAN+rVV10 puts Cu's and Ag's filled d levels too high, so such a compound's gap is typically 0.6 to 1.1 eV too narrow, and can close."], "caution": "Some of these results are doubtful; see the notes after them.", "structure": {"origin_choice": 2, "cell": {"a": 5.784, "b": 13.261, "c": 22.892}, "sites": [["Rb", "16g", 0.125, 0.125, 0.4439], ["Ag", "8a", 0.125, 0.125, 0.125], ["V", "8b", 0.125, 0.125, 0.625], ["S", "32h", 0.0796, 0.2773, 0.9309]], "relaxed_in": "r²SCAN+rVV10", "starting_structure": "a measured one from the Crystallography Open Database"}, "values": {"net_doping_per_cm3": [1e+18, 1e+19, 1e+20, 1e+21], "seebeck_coefficient_microvolt_per_K": {"300 K": [-714, -516, -320, -145], "600 K": [-806, -608, -410, -217], "900 K": [-804, -640, -442, -244]}, "seebeck_coefficient_with_scattering_by_density_of_states_microvolt_per_K": {"300 K": [-649, -451, -254, -70], "600 K": [-752, -553, -356, -170], "900 K": [-739, -623, -426, -237]}, "seebeck_coefficient_by_axis_microvolt_per_K": {"a": {"300 K": [-724, -526, -330, -154], "600 K": [-804, -605, -407, -212], "900 K": [-766, -630, -433, -233]}, "b": {"300 K": [-714, -516, -320, -145], "600 K": [-818, -620, -422, -232], "900 K": [-841, -655, -457, -260]}, "c": {"300 K": [null, null, null, null], "600 K": [null, null, null, null], "900 K": [null, null, null, null]}}, "conductivity_over_relaxation_time_1e18_per_ohm_m_s": {"300 K": [0.0051, 0.051, 0.5, 4.4], "600 K": [0.0033, 0.033, 0.33, 3.0], "900 K": [0.0025, 0.025, 0.24, 2.3]}, "conductivity_over_relaxation_time_by_axis_1e18_per_ohm_m_s": {"a": {"300 K": [0.0065, 0.065, 0.65, 5.9], "600 K": [0.0044, 0.044, 0.43, 4.0], "900 K": [0.0033, 0.032, 0.32, 3.0]}, "b": {"300 K": [0.0058, 0.058, 0.58, 5.0], "600 K": [0.004, 0.04, 0.39, 3.6], "900 K": [0.0032, 0.032, 0.31, 3.0]}, "c": {"300 K": [null, null, null, null], "600 K": [null, null, null, null], "900 K": [null, null, null, null]}}, "undoped_seebeck_coefficient_microvolt_per_K": {"900 K": 679}, "undoped_seebeck_coefficient_with_scattering_by_density_of_states_microvolt_per_K": {"900 K": 826}, "undoped_seebeck_coefficient_by_axis_microvolt_per_K": {"a": {"900 K": 833}, "b": {"900 K": 256}, "c": {"900 K": null}}, "undoped_conductivity_over_relaxation_time_1e18_per_ohm_m_s": {"900 K": 0.00087}, "undoped_conductivity_over_relaxation_time_by_axis_1e18_per_ohm_m_s": {"a": {"900 K": 0.0019}, "b": {"900 K": 0.00052}, "c": {"900 K": 0.00016}}, "undoped_carriers_of_each_sign_per_cm3": {"900 K": 5.7e+16}, "fermi_level_above_the_conduction_band_bottom_eV": {"300 K": [-0.15, -0.09, -0.03, 0.05], "600 K": [-0.37, -0.25, -0.13, 0.0], "900 K": [-0.61, -0.43, -0.25, -0.07]}, "conductivity_mass_in_electron_masses": {"300 K": [5.5, 5.5, 5.6, 6.5], "600 K": [8.6, 8.6, 8.6, 9.4], "900 K": [11, 11, 12, 12]}, "seebeck_mass_in_electron_masses": {"300 K": [5.5, 5.5, 5.5, 5.8], "600 K": [5.6, 5.6, 5.6, 5.6], "900 K": [4.8, 4.8, 4.8, 4.6]}, "highest_power_factor_over_relaxation_time_1e10_W_per_m_K2_s": {"300 K": 9.2, "600 K": 14, "900 K": 14}, "doping_at_that_power_factor_per_cm3": {"300 K": 9e+20, "600 K": 1e+21, "900 K": 1e+21}, "seebeck_coefficient_at_that_power_factor_microvolt_per_K": {"300 K": -153, "600 K": -217, "900 K": -244}, "gap_of_these_bands_eV": 1.57}, "ground_state": {"method": "r²SCAN+rVV10", "program": "dft", "energy_above_hull_meV_per_atom": 0, "magnetic_order": "none"}, "notes_on_the_results": {"notes": ["The undoped crystal's own electrons and holes change the coefficient by 10 μV/K or more up to 10¹⁸ per cm³ at 900 K, and the second set's often at heavier doping and lower temperature too. Those values hang on the gap, and on giving electrons and holes the same relaxation time. r²SCAN usually makes a gap too narrow.", "The electrons are so heavy that they may hop rather than move in bands, which the calculation assumes.", "The bands have a gap of 1.57 eV, against a gap of 1.58 eV without spin–orbit coupling.", "Within 0.3 eV of their bottom, the conduction bands have minima at Γ (one valley), at the zone-boundary point k = (0, 0, 1) (one valley, 0.04 eV higher) and at the zone-boundary point k = (0, 0, 1) (one valley, shared by 2 bands, 0.09 eV higher). Here k is in the reciprocal axes of the conventional cell. Valleys with a barrier of under 15 meV between them count as one. Where two bands cross, the interpolation can make the crossing look like a valley.", "The sums count the calculated bands' states within 1.2 eV of the band edges, with BoltzTraP2's limit on the Fermi function's argument (fd._FD_XMAX) set to 60. For the second set, our script finds the mean squared velocity at each energy in bins of 0.005 meV, on up to eight randomly shifted k-meshes.", "BoltzTraP2 interpolated the bands from 392 k-points that symmetry leaves distinct, and misses further points near the edges by about 2 meV. The crystal's lattice planes lie up to 11.4 Å apart, so each k-point near a band edge was put on a line of 16 across the zone, at right angles to those planes. As a check, the sums were repeated with lines of half as many, and with a Fourier series that is smoother from one line to the next, each time with other random shifts. That changes the given tables of Seebeck coefficients and conductivities by 4% or less, with a coefficient's size taken as at least 86 μV/K and at most 500. Any that it changes by over 5%, or doesn't give, is null, as is an axis's coefficient wherever its conductivity is. So is any mass or power factor that rests on one, or itself changes by over 10%, or whose best doping isn't settled.", "The undoped values hang on the gap, and the coefficient above all on the assumption that electrons and holes have the same relaxation time. At 900 K they hold only for a perfect crystal, since a real one's defects can outnumber so few carriers. At 300 and 600 K so few carriers cross the gap that they aren't given.", "The highest power factor is sought among the dopings of 10¹⁷ to 10²¹ per cm³ that give the coefficient the carriers' own sign, and leave the Fermi level within 0.5 eV of the gap. At 600 and 900 K it is still rising at one of those limits."]}, "run_times": {"this_property": ["r²SCAN single point, 2 runs (16 atoms): 10 s (20 k-points) and 21 s (120 k-points) on 4 vCPUs (AMD EPYC).", "r²SCAN single point with band energies, 2 runs (16 atoms, 20 k-points): 20 s (bands at 30 k-points) and 21 s (bands at 43 k-points) on 16 vCPUs (Intel Xeon).", "r²SCAN single point with band energies (16 atoms, 20 k-points, bands at 16 k-points): 16 s on 4 vCPUs (AMD EPYC).", "r²SCAN+SOC single point with band energies, 2 runs (16 atoms, 20 k-points): 22 s (bands at 32 k-points) and 73 s (bands at 101 k-points) on 16 vCPUs (AMD EPYC).", "r²SCAN+SOC single point with band energies, 2 runs (16 atoms, 20 k-points): 3.1 min (bands at 152 k-points) and 3.6 min (bands at 153 k-points) on 16 vCPUs (Intel Xeon).", "BoltzTraP2, band interpolation and Boltzmann transport, 3 runs (16 atoms, 16 bands): from 10 s (218 irreducible k-points) to 18 s (392 irreducible k-points) on 4 vCPUs (AMD EPYC), summing to 42 s.", "BoltzTraP2, band interpolation and search for valleys (16 atoms, 16 bands, 93 irreducible k-points): 2 s on 4 vCPUs (Intel Xeon).", "Together these used 2.5 vCPU-hours."]}}